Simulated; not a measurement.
{"formula": "Y2Zr3Sn4", "space_group": "P2_1/c", "property": "Bader charges", "method": {"name": "r²SCAN, with Bader's analysis of the density", "program": "our DFT code", "known_error": "In our tests on over 100 crystals, our DFT code's and VASP's mean charges of an element differed by 0.01 e in the median, and by about 0.3 e at most, in perchlorates, where our DFT code's match a calculation with all the electrons."}, "notes": ["Sites are numbered by element in the order of the structure's list, and are given only where an element's atoms differ by 0.05 e or more.", "A Bader charge is not an oxidation state: in a salt it's usually smaller, and in an alloy it also counts how the atoms share the space.", "Our own script averages the atoms' charges, and gives any maximum of the density on a bond between two like atoms of a non-metal or metalloid to those atoms.", "Electrons between the atoms, as in an electride, count as an atom's unless the density has a maximum there.", "The values leave out spin–orbit coupling."], "values": {"mean_charges_e": {"Y": 1.56, "Zr": 1.15, "Sn": -1.65}, "charges_of_unlike_sites_e": {"Zr1": 1.1, "Zr2": 1.18, "Sn1": -1.6, "Sn2": -1.69}, "mean_basin_volumes_Å3": {"Y": 17.6, "Zr": 18.0, "Sn": 33.3}}, "structure": {"cell": {"a": 7.871, "b": 7.862, "c": 7.672, "beta": 110.36}, "sites": [["Y", "4e", 0.3141, 0.1705, 0.4426], ["Zr", "2a", 0, 0, 0], ["Zr", "4e", 0.246, 0.6746, 0.2537], ["Sn", "4e", 0.015, 0.1362, 0.6403], ["Sn", "4e", 0.4165, 0.5355, 0.651]], "relaxed_in": "r²SCAN", "starting_structure": "a calculated one from the Alexandria database"}, "ground_state": {"method": "r²SCAN", "program": "our DFT code", "energy_above_hull_meV_per_atom": 0, "magnetic_order": "none"}, "run_times": {"this_property": ["Our DFT code, r²SCAN single point with Bader charges (18 atoms, 192 k-points): 33 s on 16 vCPUs (AMD EPYC)."]}}